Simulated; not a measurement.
{"formula": "Rb2NaNp3O12", "space_group": "R-3m", "property": "Bader charges", "method": {"name": "r²SCAN, with Bader's analysis of the density", "program": "our DFT code", "known_error": "In our tests on over 100 crystals, our DFT code's and VASP's mean charges of an element differed by 0.01 e in the median, and by about 0.3 e at most, in perchlorates, where our DFT code's match a calculation with all the electrons."}, "notes": ["Sites are numbered by element in the order of the structure's list, and are given only where an element's atoms differ by 0.05 e or more.", "A Bader charge is not an oxidation state: in a salt it's usually smaller, and in an alloy it also counts how the atoms share the space.", "Our own script averages the atoms' charges, and gives any maximum of the density on a bond between two like atoms of a non-metal or metalloid to those atoms.", "The values leave out spin–orbit coupling.", "The remaining notes are on the crystal's structure and ground state.", "Where empty 5f levels set the gap, that in r²SCAN can be far narrower than a hybrid functional's, and we haven't tested it against measurement.", "With spin–orbit coupling a gap in r²SCAN is usually too narrow, so it needn't be nearer the real one than the gap without."], "structure": {"cell": {"a": 8.028, "c": 17.417}, "sites": [["Rb", "6c", 0, 0, 0.3817], ["Na", "3a", 0, 0, 0], ["Np", "9d", 0.5, 0, 0.5], ["O", "18h", 0.1279, 0.8721, 0.1763], ["O", "18h", 0.1529, 0.8471, 0.9372]], "relaxed_in": "r²SCAN", "starting_structure": "a calculated one from the Alexandria database"}, "values": {"mean_charges_e": {"Rb": 0.93, "Na": 0.9, "Np": 2.96, "O": -0.97}, "charges_of_unlike_sites_e": {"O1": -1.04, "O2": -0.9}, "mean_basin_volumes_Å3": {"Rb": 31.4, "Na": 8.4, "Np": 13.4, "O": 17.3}}, "ground_state": {"method": "r²SCAN", "program": "our DFT code", "energy_above_hull_meV_per_atom": 66, "magnetic_order": "none"}, "run_times": {"this_property": ["Our DFT code, r²SCAN single point with Bader charges (18 atoms, 5×5×5 k-mesh): 61 s on 4 vCPUs (Intel Xeon)."]}}